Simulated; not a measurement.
{"material": "amorphous Si₆₉B₃₁ oxynitride with 34% N", "nominal_atomic_percent": {"B": 12.03, "N": 20.81, "O": 40.39, "Si": 26.78}, "how_its_cells_were_made": "The learned potential PET-MAD-S 1.6 cooled 6 melts of about 100 atoms (starting temperature 4200 to 4500 K) at 110 to 120 K/ps, with its pressure corrected to DFT's, to 45% of their starting temperature, and then to 300 K in a few ps. VASP, in r²SCAN+rVV10 without spin, then relaxed each glass's atoms and volume at 0 K. Springs kept the hot anions from pairing. So fast a quench leaves more disorder than a real glass has, and the composition may really crystallise or unmix.", "caution": "Some of these results are doubtful; see the notes after them.", "cell": "Number 1 of 6. One cell's values scatter about the glass's.", "atoms_in_the_cell": {"B": 12, "N": 20, "O": 40, "Si": 26}, "structure": {"method": "A learned potential's quench, last relaxed in r²SCAN+rVV10 by our DFT code.", "cubic_cell_side_angstrom": 10.882, "positions_angstrom": {"B": [[5.57, 9.12, 6.0], [0.45, 9.19, 3.94], [3.09, 3.62, 2.61], [10.15, 2.88, 4.75], [0.45, 1.18, 7.4], [7.1, 10.45, 4.62], [3.66, 10.36, 10.48], [8.54, 9.55, 10.69], [5.52, 3.76, 1.72], [9.99, 5.46, 1.71], [5.73, 3.32, 5.26], [2.11, 0.03, 4.0]], "N": [[1.61, 5.42, 8.06], [8.9, 2.89, 5.54], [1.52, 0.33, 7.28], [10.01, 9.75, 3.84], [4.26, 0.85, 6.9], [6.47, 4.89, 1.9], [9.38, 4.15, 1.52], [9.02, 6.44, 1.24], [2.7, 2.81, 8.33], [8.16, 3.62, 8.14], [3.54, 10.8, 9.08], [4.17, 3.92, 2.04], [6.56, 1.82, 9.76], [1.57, 7.03, 9.92], [10.61, 4.29, 4.69], [8.03, 5.6, 6.17], [10.5, 2.12, 7.58], [5.72, 10.26, 5.09], [1.51, 9.84, 4.78], [8.66, 9.33, 1.25]], "O": [[6.19, 10.26, 8.46], [1.47, 0.42, 2.8], [7.44, 4.5, 10.46], [3.92, 2.28, 10.63], [5.69, 4.41, 4.44], [2.43, 7.28, 1.69], [1.78, 8.35, 7.32], [0.47, 2.39, 1.17], [4.73, 0.04, 0.33], [0.65, 7.93, 3.5], [8.24, 4.86, 3.73], [3.93, 4.9, 6.95], [8.89, 7.83, 5.27], [2.01, 5.85, 4.07], [2.03, 3.71, 5.77], [6.44, 8.08, 6.18], [8.07, 1.03, 7.65], [9.69, 0.74, 2.01], [3.28, 0.63, 4.32], [6.23, 5.76, 7.98], [2.8, 9.38, 0.1], [6.18, 3.48, 6.53], [5.98, 2.5, 1.3], [10.46, 9.52, 6.53], [0.26, 8.36, 0.85], [5.35, 2.11, 4.76], [0.39, 5.69, 2.09], [10.73, 1.92, 4.02], [8.2, 10.64, 10.02], [7.49, 10.66, 3.33], [9.03, 8.38, 10.08], [9.15, 2.45, 10.38], [4.56, 4.55, 9.44], [4.5, 9.11, 6.88], [8.05, 10.29, 5.6], [3.84, 7.01, 8.44], [1.96, 3.41, 3.24], [6.68, 6.82, 4.03], [2.3, 4.39, 10.58], [10.77, 4.49, 10.2]], "Si": [[5.34, 1.59, 0.1], [3.38, 3.5, 9.79], [6.67, 5.28, 3.52], [7.48, 7.09, 5.45], [7.79, 3.1, 9.73], [7.13, 4.63, 7.25], [1.21, 9.66, 6.49], [1.81, 8.08, 0.38], [1.39, 4.39, 4.46], [8.9, 2.37, 7.19], [4.7, 10.38, 7.88], [8.94, 10.32, 2.6], [9.54, 7.97, 0.71], [4.65, 5.62, 8.22], [7.27, 0.48, 8.93], [2.94, 1.13, 7.95], [8.96, 4.59, 5.13], [9.35, 9.38, 5.37], [2.21, 7.09, 8.3], [4.62, 0.74, 5.24], [1.22, 5.3, 9.76], [10.24, 3.29, 0.36], [1.42, 6.72, 2.82], [0.2, 1.42, 2.49], [7.95, 5.01, 1.03], [2.49, 4.18, 7.24]]}}, "density": {"method": "The volume that VASP's r²SCAN+rVV10 gave after the learned potential's quench.", "known_error": "It was 4% from the measured density (root mean square) in 45 oxide glasses and dense films.", "g_per_cm3": 2.29}, "thermal_conductivity": {"method": "Calculated by the harmonic theory of Allen and Feldman, in r²SCAN+rVV10 without spin, by our plane-wave PAW DFT code. That relaxed the cell's atoms again at its volume, to 0.003 eV/Å, and found its force constants by perturbation theory, at 500 eV and Γ. They were interpolated to 4×4×4 wavevectors, with the long-ranged forces of the Born charges. A mode's diffusivity sums its couplings to the others by the heat flux, and we gave that sum's delta function a Gaussian's standard deviation of 1.8 meV, which is four spacings of the lower half of the modes. The modes have Bose–Einstein statistics, and the structure is frozen at every temperature. Anharmonicity, the long free paths of sound waves, any electrons' heat and a film's interfaces are left out.", "known_error": "It usually reads low, and it failed its check on films. For about 55 bulk oxide glasses at room temperature, it gave a median 0.8 of the measured value, and 0.65 to 1.1 for eight in ten. About a quarter of those were measured as diffusivities, which we multiplied by our own heat capacities. For 19 oxide and nitride films the median was 0.8 too, but that range was 0.5 to 1.6, and it predicted the changes between one laboratory's films no better than assuming none. In–Zn and In–Ga–Zn oxides read 0.45 to 0.75, and no oxide of Hf or Zr could be checked. Other temperatures are nearly unchecked, and the cold values can be much lower still, as Si₃N₄'s was at 100 K.", "at_300_k_w_per_m_k": 0.842, "along_x_y_and_z_at_300_k_w_per_m_k": [0.854, 0.923, 0.75], "by_temperature_w_per_m_k": {"100 K": 0.365, "150 K": 0.54, "200 K": 0.669, "250 K": 0.767, "300 K": 0.842, "400 K": 0.949, "500 K": 1.02, "600 K": 1.06}}, "dielectric_response": {"method": "Perturbation theory in r²SCAN+rVV10 by our DFT code, on a shifted 2×2×2 mesh, with the ions' part from the harmonic modes at Γ. One soft mode can dominate that part in a cell.", "known_error": "These weren't themselves checked against measurements. In 356 oxide cells both constants were a median 2% above those of a method in VASP, whose static constant erred by about 25% against measured oxides. That one was 1.6 to 1.8 times too high for five of nine films with much La or Zr, and only 0.4 to 0.6 of the four highest measured constants, those of Nb₂O₅, SrTa₂O₆, LaLuO₃ and a bismuth borate.", "electronic_dielectric_constant": 2.58, "static_dielectric_constant": 4.5, "mean_born_charges_e": {"B": 2.07, "N": -1.98, "O": -1.7, "Si": 3.18}}, "notes_on_the_results": {"caution": ["In this cell, as last relaxed in r²SCAN+rVV10 by our DFT code, boron has only two neighbours within 2 Å at 2 of 12 sites. The learned potential's fast quench often leaves such atoms, which a real glass needn't have. In r²SCAN+rVV10, cells with them typically have a harmonic mode at 1,800 to 2,100 cm⁻¹, which cells without them lack."]}, "run_times": ["r²SCAN+rVV10 relaxation, perturbation theory with a field and Allen–Feldman sums in our DFT code (98 atoms): 317 s on 16 vCPUs (AMD EPYC)."]}